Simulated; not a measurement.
{"formula": "Ni2Sc2O7", "space_group": "Fd-3m", "property": "Bader charges", "method": {"name": "r²SCAN+U (U = 2.4 eV on Ni), with Bader's analysis of the density", "program": "our DFT code", "known_error": "In our tests on over 100 crystals, our DFT code's and VASP's mean charges of an element differed by 0.01 e in the median, and by about 0.3 e at most, in perchlorates, where our DFT code's match a calculation with all the electrons."}, "notes": ["Sites are numbered by element in the order of the structure's list, and are given only where an element's atoms differ by 0.05 e or more.", "A Bader charge is not an oxidation state: in a salt it's usually smaller, and in an alloy it also counts how the atoms share the space.", "Our own script averages the atoms' charges, and gives any maximum of the density on a bond between two like atoms of a non-metal or metalloid to those atoms.", "The remaining notes are on the crystal's structure and ground state.", "In a compound of low-spin Fe, Co or Ni without moments, the gap in r²SCAN+U can be too wide as well as too narrow."], "structure": {"origin_choice": 2, "cell": {"a": 9.452}, "sites": [["Ni", "16c", 0, 0, 0], ["Sc", "16d", 0.5, 0.5, 0.5], ["O", "8b", 0.375, 0.375, 0.375], ["O", "48f", 0.3351, 0.125, 0.125]], "relaxed_in": "r²SCAN+U (U = 2.4 eV on Ni)", "starting_structure": "a guess, made by putting other elements into another crystal's structure, and relaxing or resizing it with learned potentials"}, "values": {"mean_charges_e": {"Ni": 1.58, "Sc": 2.13, "O": -1.06}, "charges_of_unlike_sites_e": {"O1": -1.35, "O2": -1.01}, "mean_basin_volumes_Å3": {"Ni": 6.7, "Sc": 8.2, "O": 10.8}}, "ground_state": {"method": "r²SCAN+U", "program": "our DFT code", "energy_above_hull_meV_per_atom": 43, "magnetic_order": "none"}, "run_times": {"this_property": ["Our DFT code, r²SCAN+U single point with Bader charges (22 atoms, 6×6×6 k-mesh): 14 s on 4 vCPUs (AMD EPYC)."]}}